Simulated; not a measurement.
{"capacitor": "A film of polar (Pca2₁) Hf₀.₅Zr₀.₅O₂ (001), 8 cation planes thick, at the polar bulk's lattice, between Mo(110) electrodes", "model": "It's a periodic stack at 0 K, which starts as one domain with abrupt, coherent interfaces, though the search may move their outermost anions. One slab of the electrode joins the film's top to the next image's bottom, which shorts the capacitor. The cell's area is 79.2 Å², each plane has 6 of the film's cations, and the electrodes are strained onto it. The alloy is one ordered arrangement, with the same composition in every layer, so its gap can differ from a random alloy's. Unless a change is named, the film starts stoichiometric, with each face ending in half of a plane of O, one for each outermost cation. Polarisation is counted from the cubic fluorite's, with every O kept between its two planes of cations.", "method": "Plane-wave PAW DFT in VASP 6.6.1 at 520 eV, with 2 irreducible k-points, Gaussian smearing of 0.15 eV and no spin. For each face the learned potential PET-MAD proposed structures, from a basin-hopping search of the registry and the outermost atoms' places, at one orientation of the electrode. Where it found several low ones, they were ranked by three DFT steps each, in a film of 6 cation planes whose middle was held as in the bulk. The whole stack's atoms and its third cell vector were then relaxed in r²SCAN+rVV10, with PET-MAD proposing the steps. Every other method is a single point on that structure. A barrier is the distance from the Fermi level to the film's band edge, extrapolated to its outermost cations along the straight line of the electrostatic potential at its middle's atoms, whose slope is the field. In a polar (001) fluorite that line is fitted with a tail from each face, which falls to 31% a plane, so its field is the one that the middle would have without the faces' distortions. r²SCAN+rVV10's edges are those of a crystal that repeats the film's middle, on a Γ-centred mesh and without spin–orbit coupling. Each other method's edges are those, moved by its difference from r²SCAN+rVV10 in the bulk. r²SCAN+rVV10, PBEsol, LDA and RPBE, whose gaps are too small, are each self-consistent in the whole stack, as is TASK, whose gap is wider. The values with HSE06's edges keep r²SCAN+rVV10's potential and Fermi level in the stack. The polarisation is the Berry phase of the crystal that repeats the middle, and the displacement field adds the electrons' response to the film's field, by PBEsol's optical permittivity. A layer's offset is null where it lacks a fifth or more of the bulk's anions. A contact is a pair within 1.2 times the sum of its covalent radii, and isn't a bond where anions lie between two metals.", "known_errors": "These ideal interfaces miss our marks against measured ones, which are rough, oxidised and full of defects. Our 52 barriers with HSE06's edges are a mean of 0.6 eV (28%) off, counting three that we couldn't calculate as wholly wrong, and their changes between electrodes 0.47 eV (94%), with 71% of signs right. In GaN the Fermi level always came out too near the valence band, by up to 1.2 eV. In our own tests, HSE06 in the whole stack differed from its edges alone by a mean of 0.15 eV, and by up to 0.7 (25%). An electrode twice as thick moved two stacks' barriers by up to 0.07 eV (3%), and Quantum ESPRESSO matched VASP's PBEsol barriers to a mean of 0.01 eV (under 1%). The barriers' changes on switching also miss our mark. Eight are a mean of 0.7 eV (130%) from measured ones, which is worse than guessing no change. SrRuO₃'s screening length on BaTiO₃ is 2.1 and 3.4 times two measured ones. An electrode twice as thick moved two stacks' changes by 0.05 eV (14 and 10%). Faces of nearly the same energy can have very different barriers, and the search can miss a lower one. Between HfO₂, Hf₀.₅Zr₀.₅O₂ and ZrO₂ on one electrode, beyond the usual shift between those films, 30% of the barriers differed by over 0.25 eV (14% of their mean), and the worst by 2.5 eV, which can reverse the change on switching. So such a difference may come from the face that was found, and not from the film or electrode.", "numerical_checks": "The relaxation took 7 DFT points, and left a largest force of 0.018 eV/Å. With the faces' tails fitted, r²SCAN+rVV10's voltage across the film, as the top's barrier less the bottom's, is -0.08 V, where a plain line gives -0.22. A single point with spin ended with no moment over 0.05 µB. A finer k-mesh moves PBEsol's barriers by up to 0.021 eV (0.5% of its gap), and the voltage across the film from -0.067 to -0.071 V (by 5%).", "the_film's_bulk": {"lattice": "stress-free", "atoms_in_its_cell": 12, "that_cell's_r²SCAN+rVV10_edges_A": [5.245, 5.035, 5.057], "angles_deg": [90.0, 90.0, 90.0], "gaps_eV": {"r²SCAN+rVV10": 4.59, "PBEsol": 4.03, "LDA": 3.97, "RPBE": 4.14, "TASK": 5.33, "HSE06": 5.75}, "the_polar_phase's_r²SCAN+rVV10_polarisation_across_the_film_uC_per_cm2": 54.7, "its_PBEsol_optical_permittivity": 5.22}, "the_electrodes": {"crystal": "bcc Mo", "face": "Mo(110)", "r²SCAN+rVV10_bulk_a_b_c_A": [3.14, 3.14, 3.14], "principal_strains_to_fit_the_film_percent": [2.6, 0.7], "atomic_planes": 5, "atoms_in_its_first_plane": {"Mo": 11}}, "on_switching": {"about": "The downward state is the upward one inverted. Each polarity has its own lowest interfaces, so these include any change in their bonding or registry, which a real electrode may not follow. The effective screening length is ε₀ times the barrier's change over the displacement field's, and is negative where that bonding outweighs the imperfect screening.", "either_electrode": {"electron_barrier_with_the_polarisation_pointing_away_less_towards_it_eV": {"r²SCAN+rVV10": 0.08, "PBEsol": 0.07, "LDA": 0.07, "RPBE": 0.06, "TASK": 0.08, "the_methods_agree_in_sign": "yes", "PBEsol_on_a_finer_k-mesh": 0.07}, "r²SCAN+rVV10_effective_screening_length_A": 0.007}}, "polarised_upwards": {"outcome": "It stays polar, with 98% of the bulk's polarisation across its middle.", "between_the_outermost_cation_planes_A": 17.64, "barriers_at_the_bottom_and_top_eV": {"HSE06's edges on r²SCAN+rVV10's line-up": {"for_electrons": [1.99, 1.92], "for_holes": [3.77, 3.85]}, "r²SCAN+rVV10": {"for_electrons": [1.57, 1.49], "for_holes": [3.03, 3.11]}, "PBEsol": {"for_electrons": [1.33, 1.26], "for_holes": [2.71, 2.78]}, "LDA": {"for_electrons": [1.27, 1.2], "for_holes": [2.71, 2.78]}, "RPBE": {"for_electrons": [1.39, 1.33], "for_holes": [2.76, 2.82]}, "TASK": {"for_electrons": [1.89, 1.8], "for_holes": [3.45, 3.53]}, "PBEsol_on_a_finer_k-mesh": {"for_electrons": [1.35, 1.28], "for_holes": [2.69, 2.76]}}, "upward_field_in_the_film_MV_per_cm": {"r²SCAN+rVV10": -0.4, "PBEsol": -0.4, "LDA": -0.4, "RPBE": -0.4, "TASK": -0.5}, "r²SCAN+rVV10_in_the_middle": {"upward_polarisation_of_its_structure_at_no_field_uC_per_cm2": 53.5, "upward_displacement_field_uC_per_cm2": 53.3, "strain_across_the_film_percent": 0.0}, "r²SCAN+rVV10_cation_planes_from_the_bottom": {"height_A": [0.0, 2.5, 5.04, 7.57, 10.1, 12.63, 15.15, 17.64], "cations'_offset_above_their_layer's_anions_A": [null, 0.27, 0.28, 0.28, 0.29, 0.29, 0.28, null], "that_offset_in_the_bulk_A": [0.29, 0.29, 0.29, 0.29, 0.29, 0.29, 0.29, 0.29], "states_at_the_Fermi_level_per_eV_and_cation": [0.097, 0.0058, 0.00031, 2.7e-05, 5.3e-05, 0.00068, 0.0085, 0.17], "cations'_mean_Bader_charge_e": [2.45, 2.67, 2.67, 2.67, 2.67, 2.67, 2.66, 2.27]}, "r²SCAN+rVV10_interfaces": {"bottom": {"outermost_cations_to_the_electrode's_first_plane_A": 2.78, "that_plane's_buckling_A": 0.27, "outermost_non-metals'_heights_beyond_those_cations_A": {"O": [1.13, 1.18, 1.21, 1.34, 1.35, 1.47]}, "contacts_from_the_film_to_the_electrode": [{"pair": "O–Mo", "per_nm2": 18.9, "shortest_and_mean_A": [2.07, 2.19]}, {"pair": "Hf–Mo", "per_nm2": 12.6, "shortest_and_mean_A": [2.93, 3.41]}, {"pair": "Zr–Mo", "per_nm2": 13.9, "shortest_and_mean_A": [2.93, 3.41]}], "Bader_charge_of_the_electrode's_nearer_half_e_per_nm2": 3.03, "outermost_non-metals'_mean_Bader_charges_e": {"O": -1.24}, "search": "PET-MAD relaxed 192 structures, and DFT tried 4. In J/m² over the chosen one they had 0.00, 0.04, 0.14, 0.15 in r²SCAN+rVV10, roughly, and 0.00, 0.05, 0.10, 0.11 on PET-MAD."}, "top": {"outermost_cations_to_the_electrode's_first_plane_A": 2.57, "that_plane's_buckling_A": 0.3, "outermost_non-metals'_heights_beyond_those_cations_A": {"O": [0.27, 0.36, 0.49, 0.84, 0.85, 1.09]}, "contacts_from_the_film_to_the_electrode": [{"pair": "O–Mo", "per_nm2": 11.4, "shortest_and_mean_A": [2.11, 2.17]}, {"pair": "Hf–Mo", "per_nm2": 13.9, "shortest_and_mean_A": [2.79, 3.28]}, {"pair": "Zr–Mo", "per_nm2": 13.9, "shortest_and_mean_A": [2.8, 3.18]}], "the_film_is_reconstructed_here": "Its atoms under the outermost cations lie up to 0.8 Å from the bulk's sites.", "Bader_charge_of_the_electrode's_nearer_half_e_per_nm2": 0.38, "outermost_non-metals'_mean_Bader_charges_e": {"O": -1.26}, "search": "PET-MAD relaxed 192 structures, and DFT tried 4. In J/m² over the chosen one they had 0.17, 0.00, 0.04, 0.03 in r²SCAN+rVV10, roughly, and -0.03, 0.00, 0.01, 0.01 on PET-MAD."}}, "r²SCAN+rVV10_structure": {"formula": "O96Hf24Zr24Mo55", "cell_A": [[5.245, 0.0, 0.0], [0.005, 15.105, 0.0], [1.447, 2.634, 31.665]], "only_these_atoms_are_printed": "those from 0.7 Å inside the outermost cations' planes to 3.7 Å outside", "atoms_x_y_z_A": "Mo 3.42 13.16 -2.93; Mo 0.68 14.68 -2.92; Mo 2.12 6.34 -2.89; Mo 3.89 10.60 -2.85; Mo 4.93 5.02 -2.83; Mo 2.44 3.52 -2.74; Mo 0.99 11.87 -2.73; Mo 1.55 9.31 -2.72; Mo 3.00 0.80 -2.69; Mo 5.20 2.12 -2.67; Mo 4.39 7.65 -2.66; O 1.35 4.97 -1.47; O 3.39 9.18 -1.35; O 4.15 3.71 -1.34; O 0.72 13.46 -1.21; O 3.32 14.32 -1.18; O 0.64 8.34 -1.13; Hf 5.06 14.99 -0.05; Zr 2.45 7.65 -0.03; Zr 2.43 12.71 -0.03; Hf 5.08 10.00 -0.01; Zr 2.58 2.54 0.02; Hf 5.13 5.00 0.09; O 0.80 1.59 0.63; O 3.41 5.99 0.68; Hf 0.22 12.58 17.40; Zr 2.71 0.05 17.58; Hf 0.12 2.62 17.65; Hf 0.07 7.66 17.71; Zr 2.76 4.78 17.74; Zr 2.79 9.90 17.74; O 2.03 1.93 17.91; O 4.61 0.79 18.00; O 4.10 6.17 18.13; O 1.67 11.45 18.48; O 1.46 6.31 18.49; O 1.17 14.01 18.72; Mo 2.03 2.26 20.05; Mo 4.74 0.83 20.11; Mo 0.69 10.30 20.12; Mo 1.31 7.66 20.21; Mo 1.43 4.92 20.21; Mo 3.03 11.79 20.21; Mo 4.35 3.55 20.23; Mo 3.69 9.00 20.23; Mo 4.01 6.29 20.24; Mo 0.03 13.13 20.34; Mo 2.43 14.53 20.36"}}, "run_times": ["r²SCAN+rVV10 relaxation of the film's bulk crystal in VASP (12 atoms): 974 s on 32 vCPUs (AMD EPYC).", "r²SCAN+rVV10, PBEsol, LDA, RPBE, TASK band edges of the film's bulk crystal in VASP (12 atoms): 110 s on 32 vCPUs (AMD EPYC).", "HSE06 band edges of the film's bulk crystal in VASP (12 atoms): 2,856 s on 32 vCPUs (AMD EPYC).", "r²SCAN+rVV10 Berry phases and PBEsol optical permittivity of the film's bulk crystal in VASP (12 atoms): 1,084 s on 32 vCPUs (AMD EPYC).", "r²SCAN+rVV10 relaxation of an electrode's bulk crystal in VASP (2 atoms): 164 s on 16 vCPUs (AMD EPYC).", "search for an interface's structure with the learned potential PET-MAD, 2 runs (127 atoms): 973 to 1,125 s each on 32 vCPUs (AMD EPYC).", "first relaxation of a capacitor with the learned potential PET-MAD, 8 runs (163 to 199 atoms): 22 to 30 s each on 8 vCPUs (AMD EPYC).", "r²SCAN+rVV10 relaxation of a capacitor in VASP, with steps from PET-MAD, 8 runs (163 to 199 atoms): 1,521 to 5,478 s each on 32 vCPUs (AMD EPYC, Intel Xeon).", "r²SCAN+rVV10 single point of a capacitor in VASP, with Bader charges by critic2 (199 atoms): 2,092 s on 32 vCPUs (Intel Xeon).", "PBEsol, LDA, RPBE single points of a capacitor in VASP (199 atoms): 2,089 s on 32 vCPUs (AMD EPYC).", "PBEsol single point of a capacitor in VASP (199 atoms): 1,332 s on 32 vCPUs (AMD EPYC).", "r²SCAN+rVV10 single point of a capacitor with spin in VASP (199 atoms): 4,545 s on 32 vCPUs (AMD EPYC).", "TASK single point of a capacitor in VASP (199 atoms): 3,344 s on 32 vCPUs (AMD EPYC).", "r²SCAN+rVV10 band edges and Berry phase of a crystal that repeats the film's middle in VASP (12 atoms): 83 s on 32 vCPUs (AMD EPYC)."]}